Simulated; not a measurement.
{"formula": "NiScF5", "space_group": "C2/c", "property": "effective masses", "method": {"name": "r²SCAN+U without spin–orbit coupling or phonons, as the bare bands' conductivity masses, averaged over each edge's carriers at 300 K", "program": "The DFT code and BoltzTraP2 26.3.1"}, "notes": ["A carrier's mass is the harmonic mean over directions.", "The distance to the next band is the least at one k-point, among the states within 0.1 eV of the edge.", "The moments are held in their order, which a real crystal may have lost at 300 K. Another order, even of nearly the same energy, can halve or double a heavy mass.", "Values are capped at 50 mₑ. A heavier mass is only rough, and the interpolation's noise can make it far too light.", "These masses can depend strongly on the U, and with the same U two codes differed by a quarter in one of our tests. Real carriers in such a crystal may hop as small polarons, which are left out.", "Coordinates of k are in the reciprocal axes of the conventional cell.", "The remaining notes are on the crystal's structure and ground state.", "In our tests on five chlorides and bromides, the gap in r²SCAN with a U was up to 1.5 eV too narrow. We have tested no fluoride, whose gap may be several eV too narrow.", "r²SCAN+U can choose the wrong magnetic order, or give one to a crystal that really has none."], "caution": "Some of these results are doubtful; see the notes after them.", "values": {"electron_mass_mₑ": 13, "electron_masses_by_direction_mₑ": {"along b": 4.9, "at 13° from [10−1]": 50, "at 2° from [101]": "over 50"}, "electron_density_of_states_mass_mₑ": 14, "effective_density_of_conduction_states_at_300_K_per_cm3": 1.3e+21, "conduction_bottom_at": "zone-boundary point k = (0, 0, 0.5)", "distance_to_the_next_conduction_band_of_its_spin_eV": 0.21, "hole_mass_mₑ": 22, "hole_masses_by_direction_mₑ": {"at 15° from a": 14, "at 15° from the normal to the ab plane": 31, "along b": 33}, "hole_density_of_states_mass_mₑ": 22, "effective_density_of_valence_states_at_300_K_per_cm3": 2.6e+21, "valence_top_at": "zone-boundary point k = (0.5, 0.5, 0)", "distance_to_the_next_valence_band_of_its_spin_eV": 0.01}, "structure": {"cell": {"a": 8.583, "b": 6.365, "c": 7.179, "beta": 114.25}, "sites": [["Ni", "4a", 0, 0, 0], ["Sc", "4e", 0, 0.4524, 0.25], ["F", "4e", 0, 0.1243, 0.25], ["F", "8f", 0.0123, 0.3158, 0.9576], ["F", "8f", 0.2501, 0.4647, 0.3671]], "relaxed_in": "r²SCAN+U (U = 2.4 eV on Ni)", "starting_structure": "a calculated one from the Alexandria database"}, "ground_state": {"method": "r²SCAN+U", "program": "dft", "energy_above_hull_meV_per_atom": 44, "magnetic_order": "antiferromagnetic"}, "notes_on_the_results": {"notes": ["Electrons, whose edge lies at the zone-boundary point k = (0, 0, 0.5): 4.87 mₑ along b, 49.8 at 13° from [10−1] and 110 at 2° from [101], with a harmonic mean of 12.8. Their density-of-states mass, with all bands and valleys, is 14.0 mₑ. At the edge's own wavevector, the next band of its spin lies 0.34 eV higher. Among the states within 0.1 eV of the edge, that vertical distance falls to about 0.21 eV."], "on_the_method": {"known_error": "We have no test on magnets or on bands as narrow as its electrons' and holes', whose masses depend strongly on the functional and the U, and whose real carriers often hop as small polarons."}}, "run_times": {"this_property": ["r²SCAN+U single point with band energies, 4 runs (14 atoms, 245 k-points, spin-polarised): from 25 s (bands at 152 k-points) to 36 s (bands at 320 k-points) on 16 vCPUs (AMD EPYC), summing to 2.0 min.", "BoltzTraP2, band interpolation and Boltzmann transport (14 atoms, 12 bands, 421 irreducible k-points): 9 s on 4 vCPUs (AMD EPYC).", "Together these used 33 vCPU-minutes."]}}